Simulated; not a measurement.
{"formula": "C12H16Br2CuN8", "space_group": "C2/c", "property": "refractive index and optical absorption", "method": {"name": "r²SCAN+rVV10 by independent particles, moved to HSE06's gap, without excitons, local fields, phonons or spin–orbit coupling", "program": "dft", "known_error": "We have no test on magnets, and in our tests on 54 other crystals with direct gaps over 1.2 eV, it missed the refractive index measured below the gap by 3% on average."}, "notes": ["In a magnet one shift for all transitions is crude, and those within an ion's own shell, which colour many such crystals, are missing.", "The onsets share the error of HSE06's gap. In our tests on 44 magnetic insulators of 3d metals, HSE06 missed the measured gap, mostly an edge of absorption, by 0.7 eV on average, and was usually too wide.", "The remaining notes are on the crystal's structure and ground state.", "Without a U, the gap in r²SCAN+rVV10 of a compound with moments on an open d shell can be several times too narrow.", "r²SCAN+rVV10 can choose the wrong magnetic order, or give one to a crystal that really has none."], "caution": "Some of these results are doubtful; see the notes after them.", "structure": {"cell": {"a": 14.462, "b": 8.921, "c": 14.005, "beta": 116.55}, "sites": [["Cu", "4c", 0.25, 0.25, 0], ["C", "8f", 0.0316, 0.0188, 0.6366], ["C", "8f", 0.0254, 0.1478, 0.8946], ["C", "8f", 0.1342, 0.0364, 0.4368], ["C", "8f", 0.1677, 0.3291, 0.1542], ["C", "8f", 0.1951, 0.3097, 0.7706], ["C", "8f", 0.2276, 0.2804, 0.6947], ["N", "8f", 0.0388, 0.0955, 0.3907], ["N", "8f", 0.1286, 0.1115, 0.9401], ["N", "8f", 0.1855, 0.3068, 0.256], ["N", "8f", 0.2389, 0.2591, 0.1358], ["H", "8f", 0.0009, 0.2628, 0.8881], ["H", "8f", 0.026, 0.2084, 0.3836], ["H", "8f", 0.1138, -0.0007, 0.675], ["H", "8f", 0.1047, 0.3953, 0.0973], ["H", "8f", 0.1454, 0.3546, 0.2931], ["H", "8f", 0.1297, 0.3737, 0.7652], ["H", "8f", 0.2048, 0.1005, 0.4681], ["H", "8f", 0.196, 0.313, 0.6119], ["Br", "8f", 0.0927, 0.4581, 0.414]], "relaxed_in": "r²SCAN+rVV10", "starting_structure": "a measured one from the Crystallography Open Database"}, "values": {"refractive_index_at_long_wavelengths": 1.72, "electronic_permittivity": 2.95, "refractive_index_at_589_nm": 1.74, "refractive_index_at_589_nm_by_polarisation": {"at 4° from c": 1.71, "along b": 1.74, "nearly perpendicular to the bc plane": 1.78}, "birefringence_at_long_wavelengths": 0.069, "birefringence_at_589_nm": 0.071, "abbe_number": 40, "onset_of_direct_absorption_at_1_per_μm_eV": 4.34, "onset_above_band_gap_eV": 0.34, "onset_of_direct_absorption_at_10_per_μm_eV": 6.5, "direct_absorption_at_589_nm_per_μm": 0, "efficiency_of_an_ideal_solar_cell_0.5_μm_thick_by_direct_absorption_percent": 0.0}, "ground_state": {"method": "r²SCAN+rVV10", "program": "dft", "energy_above_hull_meV_per_atom": 178, "magnetic_order": "ferromagnetic", "kind_of_order_is_decided_in_this_method": false}, "notes_on_the_results": {"notes": ["Every transition is moved up by 1.62 eV, which makes the least direct gap 4.00 eV, as in HSE06. That is also its band gap.", "The transition across r²SCAN+rVV10's least direct gap, at Γ, is forbidden or nearly so: its Kane energy 2|p|²/m is under 0.01 eV. The first transition at that point whose mean Kane energy is 1 eV or more lies 2.55 eV higher.", "Direct absorption that is under 1 per μm, but can still matter in a thick piece, begins at the least direct gap of 4.00 eV.", "Some polarisation reaches 1 per μm at 4.08 eV, but from 4.98 to 5.61 eV none does, and only at 5.68 eV do they all. The first polarisation lies along b and the last along b, 0° apart. In between, the strongest absorption falls back to 0.00 per μm, at 5.11 eV.", "Up to 11 eV, the mean ε₂, smoothed by 0.1 eV, has peaks of 0.12 at 4.6 eV, 0.36 at 5.9 eV, 5.2 at 7.1 eV and 4.2 at 8.3 eV.", "A weaker band lies below the main absorption, and the onset at 1 per μm may be either's.", "The remaining notes are on the crystal's structure and ground state.", "Its volume ends 5% smaller than in the measured structure from which it began. The calculation leaves out thermal and zero-point expansion.", "The magnetic order is undecided, since the lowest states are too close to rank with confidence. The spins lie 7.5 Å or more apart and hardly couple, so they would be paramagnetic at all but the lowest temperatures."]}, "run_times": {"this_property": ["HSE06 single point with band energies (78 atoms, 15 k-points, bands at 7 k-points, spin-polarised): 2.6 min on 32 vCPUs (Intel Xeon).", "r²SCAN+rVV10 single point with independent-particle optics (78 atoms, 63 k-points, 330 bands, k·p interpolation between the k-points, spin-polarised): 3.3 min on 16 vCPUs (Intel Xeon).", "r²SCAN+rVV10 single point with independent-particle optics (78 atoms, 63 k-points, 1 k-point for the optics, 102 empty bands, spin-polarised): 3.6 min on 16 vCPUs (Intel Xeon).", "Together these used 3.2 vCPU-hours."]}}